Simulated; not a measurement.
{"formula": "CsAuI6", "space_group": "P-1", "property": "electric field gradients and quadrupole couplings", "method": {"name": "r²SCAN+rVV10", "program": "dft", "known_error": "These runs use's own PAW data, which differ from the ground state's."}, "notes": ["The gradients are for atoms at rest. Vzz is the tensor's principal value of largest size. A coupling is the size of eQVzz/h, for the isotope's tabulated quadrupole moment Q (Stone, IAEA, INDC(NDS)-0833, 2021). A site's number counts its element's sites in the structure's order.", "Spin–orbit coupling is left out, which can move the gradients at and beside Au and I. In our tests it moved some heavy elements' by next to nothing, and Bi's in Bi₂Se₃ by over half."], "caution": "The crystal's structure or ground state is in some doubt; see the notes after the results.", "structure": {"cell": {"a": 6.398, "b": 7.559, "c": 7.422, "alpha": 98.36, "beta": 101.38, "gamma": 104.61}, "sites": [["Cs", "1a", 0, 0, 0], ["Au", "1f", 0.5, 0, 0.5], ["I", "2i", 0.212, 0.5675, 0.1242], ["I", "2i", 0.2747, 0.2339, 0.5982], ["I", "2i", 0.3698, 0.7921, 0.7393]], "relaxed_in": "r²SCAN+rVV10", "starting_structure": "a guess, made by putting other elements into another crystal's structure, and relaxing or resizing it with learned potentials"}, "values": {"sites": {"Cs": {"Vzz_1e21_V_per_m2": -4.99, "asymmetry": 0.48, "isotope": "133Cs", "quadrupole_coupling_size_MHz": 0.414, "highest_NQR_line_MHz": 0.086}, "Au": {"Vzz_1e21_V_per_m2": 12.6, "asymmetry": 0.6, "Vzz_axis": "at 89° to its shortest bond (to I)", "isotope": "197Au", "quadrupole_coupling_size_MHz": 167, "highest_NQR_line_MHz": 88.4}, "I1": {"Vzz_1e21_V_per_m2": 119, "asymmetry": 0.04, "isotope": "127I", "quadrupole_coupling_size_MHz": 1973, "highest_NQR_line_MHz": 592}, "I2": {"Vzz_1e21_V_per_m2": 77.1, "asymmetry": 0.56, "isotope": "127I", "quadrupole_coupling_size_MHz": 1283, "highest_NQR_line_MHz": 365}, "I3": {"Vzz_1e21_V_per_m2": 87.4, "asymmetry": 0.13, "isotope": "127I", "quadrupole_coupling_size_MHz": 1453, "highest_NQR_line_MHz": 434}}}, "ground_state": {"method": "r²SCAN+rVV10", "program": "dft", "energy_above_hull_meV_per_atom": null, "magnetic_order": "none"}, "notes_on_the_results": {"notes": ["By Löwdin's projections in the DFT code, Au's d orbitals hold 9.52 electrons, and dxy + dx²−y² − (dxz + dyz)/2 − dz² is −0.37, with z along the axis of Vzz. These counts move charge from anions to cations, so they compare only between sites with like neighbours, and to about 0.03 electron. A positive imbalance makes Vzz more positive, but uneven p orbitals, which aren't counted, often outweigh it.", "The gradient at Au is less sure than the known error says. Those of linear gold(I) were 11 to 38% too small, and those of square-planar gold(III) up to 1.9 mm/s off, most of all where the measured one is near zero.", "The remaining notes are on the crystal's structure and ground state.", "The crystal's relaxation moved far from the starting structure.", "In our tests on compounds of Rh, Ir, Pd, Pt or Au with oxygen or a halogen, so narrow a gap in r²SCAN+rVV10 was typically 45 to 65% narrower than HSE06's, which may itself be too wide.", "We don't give the energy above the hull, which is in doubt."]}, "run_times": {"this_property": ["r²SCAN+rVV10 single point with electric field gradients (8 atoms, 120 k-points): 42 s on 4 vCPUs (Intel Xeon).", "r²SCAN+rVV10 single point (8 atoms, 120 k-points): 19 s on 16 vCPUs (Intel Xeon).", "Together these used 7.9 vCPU-minutes."]}}